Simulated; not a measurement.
{"formula": "FePd8Ga2", "space_group": "C2/m", "property": "Bader charges", "method": {"name": "r²SCAN, with Bader's analysis of the density", "program": "our DFT code", "known_error": "In our tests on over 100 crystals, our DFT code's and VASP's mean charges of an element differed by 0.01 e in the median, and by about 0.3 e at most, in perchlorates, where our DFT code's match a calculation with all the electrons."}, "notes": ["Sites are numbered by element in the order of the structure's list, and are given only where an element's atoms differ by 0.05 e or more.", "A Bader charge is not an oxidation state: in a salt it's usually smaller, and in an alloy it also counts how the atoms share the space.", "Our own script averages the atoms' charges, and gives any maximum of the density on a bond between two like atoms of a non-metal or metalloid to those atoms.", "Electrons between the atoms, as in an electride, count as an atom's unless the density has a maximum there.", "The remaining notes are on the crystal's structure and ground state.", "r²SCAN puts the magnetic metals Cr, Fe and Co too low in energy beside many of their compounds, so one that has been made can seem unstable, most of all where that element is among its competing phases.", "r²SCAN can give a metal moments that are too large, or that the real one lacks, and can choose the wrong order."], "caution": "The crystal's structure or ground state is in some doubt; see the notes after the results.", "values": {"mean_charges_e": {"Fe": 0.82, "Pd": -0.28, "Ga": 0.71}, "charges_of_unlike_sites_e": {"Pd1": -0.29, "Pd2": -0.28, "Pd3": -0.31, "Pd4": -0.24}, "mean_basin_volumes_Å3": {"Fe": 11.2, "Pd": 15.9, "Ga": 11.2}}, "structure": {"cell": {"a": 13.563, "b": 4.075, "c": 6.204, "beta": 110.19}, "sites": [["Fe", "2a", 0, 0, 0], ["Pd", "4i", 0.1037, 0, 0.4601], ["Pd", "4i", 0.1744, 0, 0.9298], ["Pd", "4i", 0.3443, 0, 0.7821], ["Pd", "4i", 0.4624, 0, 0.2625], ["Ga", "4i", 0.2874, 0, 0.3404]], "relaxed_in": "r²SCAN", "starting_structure": "a calculated one from the Alexandria database"}, "ground_state": {"method": "r²SCAN", "program": "our DFT code", "energy_above_hull_meV_per_atom": 48, "magnetic_order": "ferromagnetic", "kind_of_order_is_decided_in_this_method": false}, "notes_on_the_results": {"notes": ["The remaining notes are on the crystal's structure and ground state.", "The magnetic order is undecided, since the lowest states are too close to rank with confidence."]}, "run_times": {"this_property": ["Our DFT code, r²SCAN single point with Bader charges (11 atoms, 576 k-points, spin-polarised): 60 s on 16 vCPUs (AMD EPYC)."]}}